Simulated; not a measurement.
{"formula": "CsNaGeF6", "space_group": "Pbcm", "property": "lattice thermal conductivity", "of": {"temperature_K": 300}, "method": {"name": "harmonic phonons by finite displacements in r²SCAN", "program": "Our DFT code for the forces and phonopy 4.13 for the interpolation, with our own scripts for the force constants and sums", "known_error": "In our tests of r²SCAN, 11 of 136 crystals with a measured structure had an imaginary mode, and in 7 crystals whose lowest mode was at 20i to 73i cm⁻¹, VASP's lay within 9 cm⁻¹ of it."}, "notes": ["Wavevectors q are in the reciprocal axes of the conventional cell.", "The remaining notes are on the crystal's structure and ground state.", "The gap of a halide in r²SCAN is typically 25 to 35% too narrow, by our tests."], "caution": "Some of these results are doubtful; see the notes after them.", "structure": {"cell": {"a": 6.487, "b": 10.817, "c": 8.219}, "sites": [["Cs", "4c", 0.1683, 0.25, 0], ["Na", "4d", 0.2973, 0.5696, 0.25], ["Ge", "4d", 0.2705, 0.9221, 0.25], ["F", "4d", -0.0036, 0.4704, 0.25], ["F", "4d", 0.1862, 0.7631, 0.25], ["F", "4d", 0.3538, 0.0824, 0.25], ["F", "4d", 0.4611, 0.3765, 0.25], ["F", "8e", 0.2681, 0.5768, 0.5313]], "relaxed_in": "r²SCAN", "starting_structure": "a calculated one from the Materials Cloud three-dimensional crystals database, as copied in the data set Massive Atomic Diversity"}, "values": {"conductivity_W_per_m_K": null}, "ground_state": {"method": "r²SCAN", "program": "our DFT code", "energy_above_hull_meV_per_atom": 1, "magnetic_order": "none"}, "notes_on_the_results": {"notes": ["No conductivity was calculated, since the Boltzmann equation needs every phonon to be real.", "There are imaginary modes at 2 of the 8 wavevectors that were calculated. The lowest calculated mode is 19i cm⁻¹ at q = (1/2, 0, 0). It has 61% of its kinetic energy on F and 39% on Cs. F moves furthest. So the crystal would probably distort at 0 K, unless zero-point motion prevents it. Heat can make such a structure stable, which harmonic phonons can't show."]}, "run_times": {"this_property": ["Our DFT code, r²SCAN single point (36 atoms, 32 k-points): 76 s on 4 vCPUs (Intel Xeon).", "Our DFT code, r²SCAN single point, 141 runs: from 19 s (36 atoms, 32 k-points) to 94 s (72 atoms, 16 k-points) on 16 vCPUs (Intel Xeon), summing to 1.7 h.", "Our DFT code, r²SCAN DFPT permittivity and Born charges with their ground state (36 atoms, 24 k-points, further k-points of its own for the field's response): 54 s on 16 vCPUs (Intel Xeon).", "phonopy, phonon spectrum and thermal properties from given force constants (36 atoms): 19 s on 4 vCPUs (Intel Xeon).", "phonopy, phonon density of states from given force constants (36 atoms): 3 s on 4 vCPUs (Intel Xeon).", "Together these used 27 vCPU-hours."]}}